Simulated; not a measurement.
{"film": "amorphous InGaZnO₄ (cooled at 270 K/ps)", "defect": "an oxygen vacancy", "method": "Plane-wave PAW DFT in VASP 6.6.1, with the potentials In_d, Ga_d_GW, Zn, O and H, at 450 eV, in a periodic amorphous cell of about 72 metal atoms, made self-consistent at the one k-point (¼, ¼, ¼). Each run begins with a rough one in PBEsol, which in a charged cell gives a BRMIX warning, as it starts from neutral atoms. Every run is a single point at a structure that r²SCAN relaxed in our DFT code, in a cell that a learned potential had quenched. A defect's structure is a minimum from a search about one site. It needn't be the lowest there, nor its charge the stable one. The cell has one defect for about 100 O, and a uniform background cancels any charge. Its O are matched to the perfect film's by the least movement, which also names any vacant site, and a distance from the defect is from the nearest of that site and its H. r²SCAN and LAK are meta-GGAs, and HSE06 is a screened hybrid. A shift is a core electron's binding energy, as XPS sees it, less its element's mean in the perfect cell. An initial-state shift has no hole, and is that of the depth of r²SCAN's 1s level, for the metals too. A shift with the hole comes from the cost in total energy of taking an electron from one atom's O 1s, In 3d, Ga 2p or Zn 2p shell and out of the cell, while the valence electrons relax, without spin, and the atoms and the other core electrons are held. That cost less the 1s level's depth is set against its mean over eight O, or two atoms of that metal, drawn at random from the perfect cell, and the difference is added to the initial-state shift. A defect's cell is aligned with the perfect one on the levels of the half of the atoms that lie furthest from the defect. The atoms described are any hydroxyl's O, the nearest metal to any H on metal and, where electrons are trapped, the nearby metal or pair of metals whose spheres gain most s electrons in r²SCAN. Beside an H, those must also match the metals that hold the electrons in our DFT code. If that leaves no O or no metal, the most changed one is added, which is that within 4 Å whose 1s level the defect moves most, up or down. In, Ga and Zn count as bonded to O within 2.65, 2.35 and 2.5 Å, and to H within 2.45, 2.2 and 2.25, and H to O within 1.3.", "film's_making": "The film is modelled by 8 cubic, periodic and stoichiometric cells of 168 atoms, with no surface and no hydrogen of their own. A learned potential cooled each from a melt, at 270 K/ps from 1,900 to 700 K, at no pressure. r²SCAN relaxed the cells to zero pressure, though a cube keeps a shear stress of about 1 GPa, and aged them: it put a vacancy (neutral, and +2) or a proton at each O, or a hydride beside each metal atom, relaxed, undid that and relaxed again, and kept any form that was over 0.04 eV lower with no O–O or metal–metal bond. A wider search can still find lower ones. A sputtered or ALD film isn't made so, and its structure may differ.", "known_errors": "An initial-state shift can have the wrong sign beside a defect: in our first 450 or so defects, r²SCAN's hole added 0.4 to 1.0 eV at a hydroxyl, and took 0.3 to 1.0 eV from a metal with trapped electrons, 0.2 ± 0.1 from a hydride's metal and 0.1 ± 0.2 from an O beside a vacancy. Beside a charged defect that was alone, with no free carriers, the shifts would be roughly 0.2 eV higher for each positive charge and lower for each negative one, which can be 100% of them, and that isn't added. The few drawn atoms leave the zero of the shifts with a hole unsure by about 0.04 eV, or 8% of a shift of 0.5 eV. In five defects' cells, a cutoff of 600 eV or four k-points moved r²SCAN's shifts by at most 0.01 eV, or 2% of their mean size. Between gases, such shifts were within about 5% of those of PySCF with all electrons, though each metal had only two or three gases. No larger cell was tried, and no second code has repeated a film.", "lab_check": "Against hydroxyls' measured O 1s shifts in eight crystalline hydroxides and oxyhydroxides, r²SCAN's were 14% (0.16 eV) off on average, mostly too small, which passes our bar of 25%. LAK's and HSE06's were 12% off. In amorphous InGaZnO₄, ZnGa₂O₄ and ZnAl₂O₄, seven separations of O 1s from a metal's line, less the same in that metal's own oxide, were 92% (0.23 eV) off in r²SCAN, which misses that bar, though the sources themselves scatter by 0.1 to 0.3 eV. The shifts of metal–metal bonds in GaSe and InSe had the right sign and were 33% too small, but are too few for a test. No shift at a vacancy or a hydride was checked.", "series": "XPS shifts: oxygen vacancies in amorphous InGaZnO₄ (cooled at 270 K/ps)", "cell": {"name": "cell 7, site 137", "atoms_with_no_defect": "In24 Ga24 Zn24 O96", "side_Å": 12.9, "film's_density_g/cm³": 5.75}, "charge": "+2", "metals_about_the_vacant_site_in_the_perfect_film": "In3Zn", "atoms_within_4_Å_of_the_defect_or_described_below,_by_their_numbers_in_this_cell,_xyz_in_Å": "the vacant site: 0.00 0.00 0.00; O 162: -0.61 -1.42 0.11; O 154: 0.37 1.31 -1.04; In 21: -1.63 0.49 -0.67; Zn 71: -0.25 -0.89 1.96; O 129: 1.97 -0.99 0.86; In 18: 1.04 1.96 0.83; In 1: 1.31 -2.03 -0.82; O 90: 0.18 0.98 2.61; O 107: 2.50 -0.45 -1.83; O 102: -0.88 2.92 0.93; Zn 54: 1.47 0.92 -2.75; Zn 61: 3.27 0.15 -0.08; Ga 27: -2.03 -2.58 -0.17; O 158: -2.75 -1.31 -1.36; O 160: -3.29 0.85 0.53; O 112: -2.10 -0.92 2.59; O 137: -1.92 1.84 -2.28; Zn 65: -0.21 3.22 -1.55; O 141: -0.05 -0.05 -3.58; O 81: 3.20 1.93 0.71; O 159: 0.61 -2.82 -2.60; O 79: 0.84 -1.55 3.56", "about_this_form": ["The film doesn't go back once this defect is undone, so its changes include a lasting rearrangement."], "atoms": [{"line": "O 1s of atom 162", "is": "the most changed O within 4 Å", "neighbours_(and_how_many_O_each_metal_has)": "Ga at 1.86 Å (4 O), Zn at 1.96 Å (5 O), In at 2.22 Å (6 O), In at 2.30 Å (5 O)", "from_the_defect_Å": 1.55, "in_the_perfect_film": "Ga at 1.80 Å (4 O), Zn at 2.00 Å (5 O), In at 2.11 Å (6 O)", "moved_from_there_Å": 1.24, "initial-state_shift_in_r²SCAN_eV": 0.92, "of_which_the_change_from_the_perfect_film_eV": 1.38, "shift_with_the_hole_eV": {"r²SCAN": 0.84, "LAK": 0.86, "HSE06": 0.9}}, {"line": "Ga 2p of atom 27", "is": "the most changed metal within 4 Å", "neighbours": "O at 1.85, 1.86, 1.86 and 1.89 Å; nearest metal In at 2.98 Å", "from_the_defect_Å": 3.29, "in_the_perfect_film": "O at 1.80, 1.86, 1.88 and 1.90 Å; nearest metal In at 3.09 Å", "moved_from_there_Å": 0.21, "initial-state_shift_in_r²SCAN_eV": 0.58, "of_which_the_change_from_the_perfect_film_eV": 0.78, "shift_with_the_hole_eV": {"r²SCAN": 0.54, "LAK": 0.53, "HSE06": 0.54}}], "other_atoms_within_4_Å": {"columns": "the atom (and its neighbours), its distance from the defect in Å, its initial-state shift in r²SCAN, and the change in that from the perfect film, in eV", "rows": ["O 154 (In2Zn2) 1.71 0.48 0.36", "In 21 (5 O) 1.83 0.76 0.70", "Zn 71 (5 O) 2.17 0.21 0.28", "O 129 (InZn3, was InZn2) 2.36 -0.13 0.52", "In 18 (6 O) 2.37 0.06 0.15", "In 1 (6 O) 2.55 0.24 0.53", "O 90 (In2GaZn) 2.79 0.16 0.28", "O 107 (InGaZn2) 3.13 0.19 0.15", "O 102 (In2Zn, was In3Zn2) 3.19 -0.69 -0.43", "Zn 54 (4 O) 3.25 0.14 0.41", "Zn 61 (4 O) 3.28 0.08 0.10", "O 158 (In2GaZn) 3.34 0.54 0.10", "O 160 (InGaZn) 3.44 0.04 0.15", "O 112 (GaZn2) 3.46 -0.24 -0.06", "O 137 (In2GaZn) 3.50 0.47 -0.16", "Zn 65 (5 O, was 6 O) 3.58 0.14 0.32", "O 141 (Ga2Zn) 3.58 0.27 0.09", "O 81 (In3Zn) 3.80 0.43 0.14", "O 159 (In2Ga) 3.89 -0.09 0.38", "O 79 (Ga2Zn2) 3.97 0.61 0.06"]}, "initial-state_shifts_in_r²SCAN_of_the_cell's_95_O": {"mean_change_from_the_perfect_film_of_the_14_within_4_Å_eV": 0.21, "greatest_eV": {"here": 0.92, "at_the_same_sites_in_the_perfect_film": 0.7}, "number_over_+0.8_eV": {"here": 2, "at_the_same_sites_in_the_perfect_film": 0}}, "rough_addition_to_the_shifts_beside_the_defect_if_it_were_alone,_with_no_background_or_free_carriers,_as_a_point_charge_in_the_film's_calculated_static_permittivity_eV": 0.42, "mean_seconds_for_one_hole_on_16_vCPUs,_with_the_last_two_starting_from_r²SCAN's_orbitals": {"the start in PBEsol": 287, "r²SCAN": 438, "LAK": 522, "HSE06": 2958}, "run_times": ["r²SCAN ground state, with core levels and field gradients, in VASP, 2 runs (167 to 168 atoms): 680 to 811 s each on 16 vCPUs (AMD EPYC).", "single points with a core hole in r²SCAN, then LAK, then HSE06, in VASP, 2 runs (167 atoms): 3,088 to 5,327 s each on 16 vCPUs (AMD EPYC).", "LAK ground state, with core levels and field gradients, in VASP (167 atoms): 1,339 s on 16 vCPUs (AMD EPYC).", "HSE06 ground state, with core levels and field gradients, in VASP (167 atoms): 2,630 s on 16 vCPUs (Intel Xeon)."]}